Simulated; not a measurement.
{"formula": "C15H9ClO2", "space_group": "P-1", "property": "band gap", "method": {"name": "HSE06, without phonons or spin–orbit coupling, but for the values that name the coupling", "program": "dft", "known_error": ""}, "notes": ["HSE06's band edges were sought on its k-mesh, at points where the ground state's bands lie at or near their edges, and where its own levels pointed to a narrower gap. So a place that symmetry doesn't fix is usually taken from those bands, and is only rough.", "Coordinates of k are in the reciprocal axes of the conventional cell."], "structure": {"cell": {"a": 6.753, "b": 7.117, "c": 13.038, "alpha": 98.01, "beta": 104.71, "gamma": 108.8}, "sites": [["C", "2i", 0.2125, 0.3034, 0.216], ["C", "2i", 0.2186, 0.2037, 0.119], ["C", "2i", 0.2319, 0.501, 0.6273], ["C", "2i", 0.2319, 0.2159, 0.3065], ["C", "2i", 0.2311, 0.3153, 0.4089], ["C", "2i", 0.233, 0.5817, 0.7302], ["C", "2i", 0.246, 0.0157, 0.1093], ["C", "2i", 0.2455, 0.2244, 0.4934], ["C", "2i", 0.2516, 0.3108, 0.6028], ["C", "2i", 0.2547, 0.0248, 0.2956], ["C", "2i", 0.2548, 0.4725, 0.8101], ["C", "2i", 0.2629, 0.9261, 0.197], ["C", "2i", 0.2627, 0.9276, 0.3866], ["C", "2i", 0.2757, 0.2054, 0.6852], ["C", "2i", 0.2775, 0.2854, 0.7889], ["H", "2i", 0.1959, 0.4509, 0.2252], ["H", "2i", 0.2041, 0.2721, 0.0496], ["H", "2i", 0.2154, 0.5878, 0.5657], ["H", "2i", 0.217, 0.7281, 0.749], ["H", "2i", 0.2244, 0.466, 0.4185], ["H", "2i", 0.2519, 0.9404, 0.0327], ["H", "2i", 0.2811, 0.7795, 0.191], ["H", "2i", 0.2924, 0.0591, 0.6676], ["H", "2i", 0.2946, 0.2027, 0.8524], ["O", "2i", 0.255, 0.0337, 0.4814], ["O", "2i", 0.2735, 0.7609, 0.3868], ["Cl", "2i", 0.2531, 0.5734, 0.939]], "relaxed_in": "r²SCAN+rVV10", "starting_structure": "a measured one from the Crystallography Open Database"}, "values": {"band_gap_eV": 3.2, "gap_type": "indirect", "valence_top_at": "near k = (0.31, 0.34, −0.5)", "conduction_bottom_at": "zone-boundary point k = (0, 0.5, 0)", "least_direct_gap_eV": 3.25, "least_direct_gap_at": "near k = (0.19, 0.34, −0.22)", "band_gap_with_spin_orbit_eV": 3.2}, "ground_state": {"method": "r²SCAN+rVV10", "program": "dft", "energy_above_hull_meV_per_atom": 222, "band_gap_eV": 2.59, "magnetic_order": "none"}, "notes_on_the_results": {"notes": ["Spin–orbit coupling doesn't change the gap in r²SCAN on this structure, and so is taken not to change HSE06's.", "The remaining notes are on the crystal's structure and ground state.", "Its volume ends 6% smaller than in the measured structure from which it began. The calculation leaves out thermal and zero-point expansion."]}, "run_times": {"this_property": ["HSE06 single point with band energies (54 atoms, 18 k-points, bands at 8 k-points): 22 s on 32 vCPUs (AMD EPYC).", "r²SCAN single point, 2 runs (54 atoms): 5 s (18 k-points) and 14 s (90 k-points) on 16 vCPUs (AMD EPYC).", "r²SCAN single point with band energies, 3 runs (54 atoms, 18 k-points): from 9 s (bands at 30 k-points) to 20 s (bands at 90 k-points) on 16 vCPUs (AMD EPYC), summing to 42 s.", "r²SCAN+SOC single point with band energies (54 atoms, 18 k-points, with a search for the band edges over many further k-points): 22 s on 16 vCPUs (AMD EPYC).", "Together these used 34 vCPU-minutes.", "Of these, the runs added for a study of the band edges with spin–orbit coupling (methods run: r²SCAN, r²SCAN+SOC) used 22 vCPU-minutes.", "A calculation may also rest on runs that weren't added for it."]}}